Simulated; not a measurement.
{"formula": "(NH4)2VF5", "space_group": "Pnma", "property": "band gap and magnetic moments under pressure", "method": {"name": "r²SCAN+U+rVV10 (U = 1 eV on V), from cells of slightly less and more volume with the shape and atoms relaxed, at 0 K", "program": "dft", "known_error": "In our tests of r²SCAN on nine mostly stiff crystals without moments, the gap's dE/d ln V was on average 1.0 eV from the measured one and its dE/dP 7 meV per GPa, though a soft crystal's error per GPa can be many times that, and those tests say nothing of a magnet's slopes."}, "notes": ["Its molecules, chains or layers are only weakly bound to one another, so the modulus, and any slope per GPa, is rough.", "The remaining notes are on the crystal's structure and ground state.", "In our tests on oxides, the gap in r²SCAN with a U missed measured ones by 0.5 eV on average, and was about as often too wide as too narrow.", "r²SCAN+U+rVV10 can choose the wrong magnetic order, or give one to a crystal that really has none."], "caution": "Some of these results are doubtful; see the notes after them.", "values": {"gap_slope_with_pressure_meV_per_GPa": -1.1, "gap_slope_with_log_volume_eV": 0.05, "least_direct_gap_slope_with_log_volume_eV": -0.02, "log_moment_slope_with_log_volume": 0.03, "hydrostatic_bulk_modulus_GPa": 42.4}, "structure": {"cell": {"a": 6.166, "b": 7.502, "c": 11.095}, "sites": [["N", "4c", -0.0037, 0.25, 0.3654], ["N", "4c", 0.438, 0.25, 0.7984], ["H", "4c", 0.0661, 0.25, 0.642], ["H", "4c", 0.1594, 0.25, 0.3805], ["H", "4c", 0.2984, 0.25, 0.8491], ["H", "4c", 0.4686, 0.25, 0.2257], ["H", "8d", 0.0721, 0.6369, 0.5979], ["H", "8d", 0.0517, 0.637, 0.2461], ["V", "4a", 0, 0, 0], ["F", "4c", 0.1045, 0.25, 0.9723], ["F", "8d", 0.0936, 0.5467, 0.8388], ["F", "8d", 0.2184, 0.0567, 0.5599]], "relaxed_in": "r²SCAN+U+rVV10 (U = 1 eV on V)", "starting_structure": "a measured one from the Crystallography Open Database"}, "ground_state": {"method": "r²SCAN+U+rVV10", "program": "dft", "energy_above_hull_meV_per_atom": 0, "band_gap_eV": 2.03, "magnetic_order": "antiferromagnetic", "kind_of_order_is_decided_in_this_method": false}, "notes_on_the_results": {"notes": ["With 2% less and more volume (steps of 0.02 in ln V), and the shape and atoms relaxed, in the same magnetic order, the pressure changes by +0.90 and −0.80 GPa, which is a bulk modulus of 42.4 GPa. Each 1% of volume changes a by 0.53%, b by 0.17% and c by 0.30%.", "The r²SCAN+U+rVV10 gap changes by −1 meV when squeezed and by 0 meV when stretched, so dE/d ln V is 0.05 eV and dE/dP is −1.1 meV per GPa.", "The least direct gap changes by 0 meV when squeezed and by −1 meV when stretched, so its dE/d ln V is −0.02 eV and its dE/dP is 0.6 meV per GPa.", "The integral of the spin density's size, which is 0.13 μB per atom, changes by −0.07% when squeezed and by +0.06% when stretched, so d ln m/d ln V is 0.03.", "A small strain leads to a lower energy, so the structure may be unstable, and these results are for it with its symmetry kept.", "A slope of under 1 eV in the volume is within the method's error, so even its sign is unsure.", "The remaining notes are on the crystal's structure and ground state.", "The magnetic order is undecided, since the lowest states are too close to rank with confidence.", "The gap depends on the order: in r²SCAN+U+rVV10 and on the same k-points, another state, with a net moment of 1.0 μB per formula unit, has a gap that is 0.22 eV narrower."]}, "run_times": {"this_property": ["r²SCAN+U+rVV10 relaxation in a fixed cell, 6 runs (64 atoms, 90 k-points, spin-polarised): from 72 s (2 steps) to 2.5 min (5 steps) on 16 vCPUs (AMD EPYC), summing to 12 min.", "r²SCAN+U+rVV10 single point with band energies, 3 runs (64 atoms, 90 k-points, bands at 40 k-points, spin-polarised): 54 to 62 s each on 16 vCPUs (AMD EPYC), summing to 2.9 min.", "Together these used 3.9 vCPU-hours."]}}